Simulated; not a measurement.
{"formula": "CdSe", "space_group": "P6_3mc", "property": "the optical frequencies, with the atoms that move in each", "method": {"name": "lattice dynamics at Γ, starting from the crystal as relaxed in vdW-DF2", "program": "VASP 6.6.1", "run_in": "vdW-DF2", "as_run": ["VASP calculated the vibrations at Γ from displacements in vdW-DF2, for the relaxed crystal."], "in_general": "The harmonic frequencies at the zone centre of the primitive cell are calculated in the ground state's own method and magnetic order, for a metal or an insulator. They leave out the longitudinal shift, anharmonicity and the rest of the zone, so they can't show that a crystal is stable. Against 15 or more crystals' measurements, r²SCAN's and HSE06's highest frequency was typically 2 or 3% off, more if soft. Our DFT code gives the force constants, or VASP the forces on displaced atoms, from which our own scripts take them. The scripts impose the crystal's symmetry and the acoustic sum rule, and find the modes."}, "notes": ["VASP calculated the vibrations at Γ from displacements in vdW-DF2, for the relaxed crystal."], "values": {"lowest_optical_vibration_at_Γ_in_cm⁻¹": 31, "highest_vibration_at_Γ_without_the_longitudinal_shift_in_cm⁻¹": 161}, "structure": {"cell": {"a": 4.495, "c": 7.371}, "sites": [["Cd", "2b", "1/3", "2/3", 0], ["Se", "2b", "1/3", "2/3", 0.3745]], "relaxed_in": "vdW-DF2", "starting_structure": "a measured one from the Crystallography Open Database"}, "notes_on_the_results": {"notes": ["Optical vibrations at Γ in cm⁻¹, each with the element that has the largest share of its kinetic energy: 31 (×2, 67% Cd), 112 (87% Cd), 141 (59% Se), 145 (×2, 59% Se), 146 (×2, 67% Se), 161 (87% Se). In a polar crystal these are the transverse frequencies.", "Each element's frequency in cm⁻¹, if one of its atoms moved in every primitive cell, all in step, with the other atoms held, as a root mean square over sites and directions: Cd 96 and Se 122. The root mean square of all the frequencies at Γ, with the three acoustic ones as zero, is 110 cm⁻¹."]}, "run_times": {"this_calculation": ["VASP, vdW-DF2 forces in one displaced cell for Γ phonons, 4 runs (4 atoms, 2,025 k-points): 4.2 to 5.4 min each on 16 vCPUs (AMD EPYC), summing to 19 min."]}}